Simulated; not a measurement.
{"title": "Co-reactant's ligand exchange, on α-cristobalite SiO₂(101) with 4.9 single silanols per nm²: first SiHCl₃ binds at O–H and loses Cl as HCl; and in this step H₂O replaces the grafted group's Cl with OH, releasing HCl, helped by one H₂O from the gas, which passes the proton on", "sort": "co-reactant's ligand exchange", "process": "Steps of this sort occur in a co-reactant's half-cycle of atomic layer deposition. These molecules and this surface are one of many combinations that were calculated for comparison, and need not be a working process.", "equation": "O–SiHCl₂* + H₂O + H₂O → O–SiHCl(OH)* + HCl + H₂O", "notation": "A star marks what is bound to the surface. The atoms before a grafted atom count the surface's hydrogens that its ligands have taken, and it may be bonded to more. Energies from the gas include the helping molecule's own adsorption.", "surface": "α-cristobalite SiO₂(101) with 4.9 single silanols per nm², carrying the product of O–H* + SiHCl₃ → O–SiHCl₂* + HCl. Its Si atom is bonded to one O of the face's own", "molecules": ["SiHCl₃, trichlorosilane (TCS)", "H₂O, water", "HCl, hydrogen chloride"], "series": [{"series": "on α-cristobalite SiO₂(101) with 4.9 single silanols per nm²: first SiHL₃ binds at O–H and loses L as HL; and in this step H₂O replaces the grafted group's L with OH, releasing HL, helped by one H₂O from the gas, which passes the proton on", "what_changes": "the ligand L", "here": "Cl"}, {"series": "on α-cristobalite SiO₂(101) with 4.9 single silanols per nm²: first a precursor of Si binds at O–H and loses Cl as HCl; and in this step H₂O replaces the grafted group's Cl with OH, releasing HCl, helped by one H₂O from the gas, which passes the proton on", "what_changes": "the rest of the precursor", "here": "SiHCl₃"}, {"series": "on α-cristobalite SiO₂(101) with 4.9 single silanols per nm²: first SiHCl₃ binds at O–H and loses Cl as HCl; and in this step H₂O replaces the grafted group's Cl with OH, releasing HCl, with or without a helper, whose own adsorption counts in energies from the gas", "what_changes": "the helping molecule", "here": "one H₂O from the gas, which passes the proton on"}], "method": {"slab": "The slab was cut from the bulk crystal, with two sheets of tetrahedra. Its lowest layers are held at the bulk's places, and their cut bonds are capped with H. Its top was annealed with the learned potential PET-MAD-S 1.6, and r²SCAN+rVV10 then chose among several forms. The cell has r²SCAN+rVV10's own lattice constants. For this record DFT relaxed all but the 40 held atoms of the slab's 115 (Si₃₃H₁₆O₆₄Cl₂), in a periodic cell of 12.86 by 12.86 Å at 99° (1.63 nm²) that is 25 Å high.", "dft": "Plane-wave PAW DFT in our DFT code, with a cutoff of 540 eV (around which the plane waves fade out), the Γ point alone, Gaussian smearing of 0.01 eV and a dipole correction. Each gas is one molecule in a box, at the same cutoff. Structures were converged on r²SCAN+rVV10's own forces, to 0.03 eV/Å unless a doubt says otherwise, by our optimiser, in which a learned potential only chooses the next point. Each energy is then a single point with a search for lower electronic states, magnetic ones included. The values in HSE06-D3(BJ), rev-vdW-DF2, RPBE and ωB97M-V are such single points on r²SCAN+rVV10's structures, and not those methods' own minima or saddles. RPBE has no dispersion term, so can put a state that dispersion binds, as it does a large adsorbed molecule, far too high.", "search": "Paths were searched with the potential PET-MAD (PET-MAD-S 1.6, learned from r²SCAN without spin), with D3(BJ) added. From 2 choices of reacting atoms it relaxed 224 poses with the bonds half made, tried to climb from 32 of them to saddles, and drove the bonds from 20 other starts, and found 15 paths, repeats included. A second learned potential made 188 further searches for saddles and relaxed 200 poses of the adsorbed gas. The path that is given began as the second potential's proposal. 7 of the lowest paths were then tried in DFT. The record gives one that runs downhill from the gas if there is one, and otherwise the lowest, preferring those without side reactions. Each saddle has a negative curvature in DFT, and was followed down on both sides. A lower path, or another reaction altogether, may exist. Any barrier between the gas and the path's start wasn't searched for in DFT.", "clusters": "A value “on a cluster” is the slab's in ωB97M-V, plus the named method's less ωB97M-V's on H6Cl2O3Si, which is cut from each structure around the reacting atoms, with H on its 1 cut bonds. A gas is its own cluster. Those runs are our DFT code's, all-electron and scalar-relativistic, with the functionals in x2c-TZVPPall with added diffuse functions, and with no counterpoise correction. CCSD(T) is on restricted Hartree–Fock orbitals, with a frozen core and frozen natural orbitals, in x2c-TZVPPall, and MP2 adds the step to x2c-QZVPPall with diffuse functions, without extrapolating. Whatever the cluster leaves out, such as most of a molecule's binding by dispersion, stays the hybrid's. As a test of the cut, the change from r²SCAN+rVV10 to ωB97M-V in the barrier differs by 0.13 eV between cluster and slab, or 21% of that value.", "zero_point_terms": "They are harmonic, from the vibrations of 11 atoms at and around the reacting bonds, with all the others held. Each is for r²SCAN+rVV10's own states, and needn't suit a method whose value is between others.", "warnings": "The optimiser's points go through the program's interface for dynamics, which can warn of a trajectory's energy whenever the search jumps to an unrelated structure. A real change of electronic state at a given structure shows against its single point, and is then listed as a doubt."}, "known_errors": ["This sort of step missed our check against measurements. Against 4 measured apparent activation energies, of silanes with silica's OH and of water with Al–CH₃, with zero-point terms added, r²SCAN+rVV10 was off by 0.27 eV on average (31% of their mean size), and too low in 2. On the same structures the error was 0.26 eV (30%) in HSE06-D3(BJ), 0.28 eV (33%) in rev-vdW-DF2, 0.48 eV (56%) in RPBE. Of 5 differences over 0.3 eV between those cases, r²SCAN+rVV10 had the right sign in 3, and was off by 0.45 eV (55%) on average. One reference was measured in supercritical CO₂, and one is our slope through two measured rates. No barrier of a metal precursor, or on a nitride, was checked. As a rough test of energies, one molecule's ligand exchanges in r²SCAN+rVV10 released this share of a whole cycle's measured heat, which includes the film's condensation: 72% for Al₂O₃.", "In 97 random steps of this kind, searched with one potential, a second search with twice the tries found a path more than 0.1 eV lower, or one with no barrier, in 16, where barriers averaged 0.9 eV. Three slower ones hadn't ended, and neither search can find a mechanism that wasn't among its routes.", "On our structures, mostly of non-metals, VASP's single points repeated 133 of r²SCAN+rVV10's barriers to 0.008 eV on average (1% of their mean size), and 159 reaction energies to 0.012 eV (1%). A finer k-mesh moved such values by under 0.01 eV on average (under 1%), and by 0.17 eV at most.", "Energies are electronic ones, extrapolated to no smearing, with no zero-point, thermal or entropy terms and no spin–orbit coupling. They hold for this slab and coverage, and the slab's size wasn't varied for this case."], "doubts": ["Some of these results are doubtful; see the notes after them."], "reacting_bonds": {"site_and_mechanism": "at the grafted Si, with H₂O passing the proton on", "bonds_to_form": ["H117–O119", "H120–Cl114", "Si112–O116"], "bonds_to_break": ["O119–H120", "O116–H117", "Si112–Cl114"]}, "outcome": "One saddle was found on the path. The path's largest rise is from the adsorbed complex to the products apart.", "values": [{"quantity": "barrier", "definition": "The energy of the saddle less that of the adsorbed complex. The path itself starts 0.59 eV above the latter, and no barrier between those two was calculated.", "eV": {"r²SCAN+rVV10": 0.61, "CCSD(T) on a cluster": 0.73, "HSE06-D3(BJ)": 0.64, "rev-vdW-DF2": 0.62, "RPBE": 0.76, "ωB97M-V": 0.63}, "agreement": "The slab's 4 methods with dispersion span 0.03 eV, or 5% of r²SCAN+rVV10's value.", "zero_point_term_to_add_eV": {"r²SCAN+rVV10": -0.06}}, {"quantity": "saddle's energy from the gas", "definition": "The energy of the saddle less that of the reactants apart. It's negative where the saddle lies below the gas's level.", "eV": {"r²SCAN+rVV10": -0.75, "CCSD(T) on a cluster": -0.45, "HSE06-D3(BJ)": -0.61, "rev-vdW-DF2": -0.6, "RPBE": 0.28, "ωB97M-V": -0.58}, "agreement": "The slab's 4 methods with dispersion agree on the sign, and span 0.17 eV, or 23% of r²SCAN+rVV10's value. RPBE, without dispersion, has the opposite sign to r²SCAN+rVV10.", "zero_point_term_to_add_eV": {"r²SCAN+rVV10": 0.18}}, {"quantity": "reverse barrier", "definition": "The energy of the saddle less that of the path's end.", "eV": {"r²SCAN+rVV10": 0.48, "CCSD(T) on a cluster": 0.65, "HSE06-D3(BJ)": 0.52, "rev-vdW-DF2": 0.55, "RPBE": 0.81, "ωB97M-V": 0.52}, "agreement": "The slab's 4 methods with dispersion span 0.07 eV, or 15% of r²SCAN+rVV10's value.", "zero_point_term_to_add_eV": {"r²SCAN+rVV10": 0.05}}, {"quantity": "largest rise", "definition": "Each method's own largest rise from one state to a later one, between the reactants and the products, among the states that it calculated. In r²SCAN+rVV10 it's from the adsorbed complex to the products apart.", "eV": {"r²SCAN+rVV10": 1.0, "CCSD(T) on a cluster": 0.81, "HSE06-D3(BJ)": 0.96, "rev-vdW-DF2": 0.89, "RPBE": 0.76, "ωB97M-V": 0.87}, "agreement": "The slab's 4 methods with dispersion span 0.13 eV, or 13% of r²SCAN+rVV10's value.", "zero_point_term_to_add_eV": {"r²SCAN+rVV10": -0.26}}, {"quantity": "adsorption energy", "definition": "The energy of the adsorbed complex less that of the reactants apart. It's negative where the gas binds, before it reacts. Only places near the reacting sites were searched.", "eV": {"r²SCAN+rVV10": -1.37, "CCSD(T) on a cluster": -1.18, "HSE06-D3(BJ)": -1.25, "rev-vdW-DF2": -1.22, "RPBE": -0.49, "ωB97M-V": -1.21}, "agreement": "The slab's 4 methods with dispersion agree on the sign, and span 0.16 eV, or 12% of r²SCAN+rVV10's value. RPBE, without dispersion, has the same sign as r²SCAN+rVV10.", "zero_point_term_to_add_eV": {"r²SCAN+rVV10": 0.23}}, {"quantity": "reaction energy", "definition": "The energy of the products apart less that of the reactants apart. It's negative where the step releases energy. The surface after was relaxed from this path's end, and may not be in its lowest form.", "eV": {"r²SCAN+rVV10": -0.37, "CCSD(T) on a cluster": -0.37, "HSE06-D3(BJ)": -0.3, "rev-vdW-DF2": -0.33, "RPBE": -0.12, "ωB97M-V": -0.34}, "agreement": "The slab's 4 methods with dispersion agree on the sign, and span 0.07 eV, or 19% of r²SCAN+rVV10's value. RPBE, without dispersion, has the same sign as r²SCAN+rVV10.", "zero_point_term_to_add_eV": {"r²SCAN+rVV10": -0.02}}, {"quantity": "reaction energy to the lowest product found", "definition": "The same equation's energy, to the lowest product of a separate search over sites and conformers, which a learned potential proposed and DFT relaxed. No path to that product was calculated. This case's series take this value. Its route or site, before it relaxed: at the grafted Si, with H₂O passing the proton on. In it Si112 is bonded to H113, O105, O116 and Cl114; O116 is bonded to H118 and Si112.", "eV": {"r²SCAN+rVV10": -0.42, "HSE06-D3(BJ)": -0.34, "rev-vdW-DF2": -0.37, "RPBE": -0.24, "ωB97M-V": -0.4}, "agreement": "The slab's 4 methods with dispersion agree on the sign, and span 0.08 eV, or 19% of r²SCAN+rVV10's value. RPBE, without dispersion, has the same sign as r²SCAN+rVV10."}, {"quantity": "reaction energy before anything leaves", "definition": "The energy of the path's end less that of the reactants apart.", "eV": {"r²SCAN+rVV10": -1.23, "CCSD(T) on a cluster": -1.1, "HSE06-D3(BJ)": -1.14, "rev-vdW-DF2": -1.15, "RPBE": -0.53, "ωB97M-V": -1.09}, "agreement": "The slab's 4 methods with dispersion agree on the sign, and span 0.14 eV, or 11% of r²SCAN+rVV10's value. RPBE, without dispersion, has the same sign as r²SCAN+rVV10.", "zero_point_term_to_add_eV": {"r²SCAN+rVV10": 0.13}}, {"quantity": "desorption energy of what leaves", "definition": "The energy of the products apart less that of the path's end. It includes the surface's relaxation afterwards, and no barrier to it was searched for.", "eV": {"r²SCAN+rVV10": 0.87, "CCSD(T) on a cluster": 0.73, "HSE06-D3(BJ)": 0.84, "rev-vdW-DF2": 0.82, "RPBE": 0.41, "ωB97M-V": 0.75}, "agreement": "The slab's 4 methods with dispersion agree on the sign, and span 0.12 eV, or 14% of r²SCAN+rVV10's value. RPBE, without dispersion, has the same sign as r²SCAN+rVV10.", "zero_point_term_to_add_eV": {"r²SCAN+rVV10": -0.15}}], "rate_constants": {"about": "log₁₀ of rates in s⁻¹ over one saddle at one site, by harmonic transition-state theory. Each takes its method's energies, and r²SCAN+rVV10's quantum vibrations of the atoms that the zero-point terms cover, with those under 50 cm⁻¹ raised to that. The spread is that of the methods with dispersion. It isn't the whole error, since tunnelling, other paths, anharmonic motion and the other atoms' entropy are left out. None is given where a barrier is too low for the theory, or from a molecule that the method binds by under 3kT. They haven't been checked against measurements, and aren't rates of growth or etching.", "tables": [{"of": "From the adsorbed complex over the saddle. The molecule can desorb instead, so this doesn't rank gases by how readily they react. The products lie above this saddle, so the whole step can be far slower.", "rates": [{"celsius": 100, "log10_per_second": {"r²SCAN+rVV10": 4.6, "CCSD(T) on a cluster": 3.0, "HSE06-D3(BJ)": 4.2, "rev-vdW-DF2": 4.5, "RPBE": 2.6, "ωB97M-V": 4.3}, "spread_in_decades": 1.6}, {"celsius": 200, "log10_per_second": {"r²SCAN+rVV10": 6.2, "CCSD(T) on a cluster": 4.9, "HSE06-D3(BJ)": 5.8, "rev-vdW-DF2": 6.1, "RPBE": 4.5, "ωB97M-V": 5.9}, "spread_in_decades": 1.3}, {"celsius": 300, "log10_per_second": {"r²SCAN+rVV10": 7.1, "CCSD(T) on a cluster": 6.0, "HSE06-D3(BJ)": 6.8, "rev-vdW-DF2": 7.0, "RPBE": 5.8, "ωB97M-V": 6.9}, "spread_in_decades": 1.1}, {"celsius": 400, "log10_per_second": {"r²SCAN+rVV10": 7.8, "CCSD(T) on a cluster": 6.9, "HSE06-D3(BJ)": 7.6, "rev-vdW-DF2": 7.7, "RPBE": 6.6, "ωB97M-V": 7.6}, "spread_in_decades": 0.9}]}, {"of": "Backwards from the path's end over the saddle. The molecule can desorb instead, so this doesn't rank gases by how readily they react.", "rates": [{"celsius": 100, "log10_per_second": {"r²SCAN+rVV10": 4.5, "CCSD(T) on a cluster": 2.3, "HSE06-D3(BJ)": 3.9, "rev-vdW-DF2": 3.6, "RPBE": 0.1, "ωB97M-V": 4.0}, "spread_in_decades": 2.2}, {"celsius": 200, "log10_per_second": {"r²SCAN+rVV10": 5.9, "CCSD(T) on a cluster": 4.2, "HSE06-D3(BJ)": 5.5, "rev-vdW-DF2": 5.2, "RPBE": 2.4, "ωB97M-V": 5.6}, "spread_in_decades": 1.7}, {"celsius": 300, "log10_per_second": {"r²SCAN+rVV10": 6.9, "CCSD(T) on a cluster": 5.4, "HSE06-D3(BJ)": 6.5, "rev-vdW-DF2": 6.3, "RPBE": 4.0, "ωB97M-V": 6.6}, "spread_in_decades": 1.5}, {"celsius": 400, "log10_per_second": {"r²SCAN+rVV10": 7.5, "CCSD(T) on a cluster": 6.3, "HSE06-D3(BJ)": 7.2, "rev-vdW-DF2": 7.0, "RPBE": 5.1, "ωB97M-V": 7.3}, "spread_in_decades": 1.2}]}]}, "states": {"about": "All of these are r²SCAN+rVV10's, unless a key names another method. An atom's number is its place in the cell, and a bonded neighbour is any atom within about 1.3 times the sum of the covalent radii, which at a saddle can be a mere contact. Energies count from the surface before the step, with any arriving gas far away. An imaginary wavenumber is from DFT's curvature along a direction that the optimiser's model gave, so its size is a lower limit. Stiff vibrations are the harmonic ones above 1300 cm⁻¹, of the atoms around the reacting bonds alone. A slab's gap and edges are those of the whole thin slab at its k-points, surface states and underside included, so they aren't the material's own. Where a molecule has no bound empty level, its LUMO is a state of its box. The dipole is the whole cell's, and is positive where its positive end is on top.", "in_order": [{"state": "the surface before the step", "is": "a minimum", "lengths_Å": {"Si112–Cl114": 2.05}, "stiff_vibrations_per_cm": [2314], "bonded_neighbours_Å": {"Si112": "H113 1.46, O105 1.60, Cl115 2.04, Cl114 2.05", "Cl114": "Si112 2.05"}, "bader_charges_e": {"Si112": 3.07, "Cl114": -0.78}, "gap_eV": {"r²SCAN+rVV10": 6.72, "HSE06-D3(BJ)": 7.81}, "band_edges_from_the_vacuum_eV": {"r²SCAN+rVV10": {"highest_filled": -8.09, "lowest_empty": -1.38}, "HSE06-D3(BJ)": {"highest_filled": -9.0, "lowest_empty": -1.19}}, "dipole_e_Å": 0.06}, {"state": "the first arriving gas", "is": "a molecule of H₂O", "lengths_Å": {"O116–H117": 0.96}, "stiff_vibrations_per_cm": [1642, 3811, 3913], "bonded_neighbours_Å": {"O116": "H117 0.96, H118 0.96", "H117": "O116 0.96"}, "bader_charges_e": {"O116": -1.13, "H117": 0.57}, "homo_lumo_gap_eV": {"r²SCAN+rVV10": 7.22, "HSE06-D3(BJ)": 7.97}}, {"state": "the second arriving gas", "is": "a molecule of H₂O", "lengths_Å": {"O119–H120": 0.96}, "stiff_vibrations_per_cm": [1642, 3811, 3913], "bonded_neighbours_Å": {"O119": "H120 0.96, H121 0.96", "H120": "O119 0.96"}, "bader_charges_e": {"O119": -1.13, "H120": 0.57}, "homo_lumo_gap_eV": {"r²SCAN+rVV10": 7.22, "HSE06-D3(BJ)": 7.97}}, {"state": "the adsorbed complex", "is": "a minimum off the path, the lowest that was found with the gas whole, which may lie at another site", "energy_eV": -1.37, "lengths_Å": {"H117–O119": 2.73, "O119–H120": 0.97, "O116–H117": 0.96, "O119–H110": 1.61, "O116–H101": 1.74}, "stiff_vibrations_per_cm": [1641, 1664, 2338, 3527, 3577, 3686, 3819], "bonded_neighbours_Å": {"H101": "O97 0.98", "H110": "O107 1.00", "O116": "H117 0.96, H118 0.98", "H117": "O116 0.96", "O119": "H121 0.97, H120 0.97", "H120": "O119 0.97"}, "bader_charges_e": {"H101": 0.66, "H110": 0.66, "O116": -1.19, "H117": 0.59, "O119": -1.23, "H120": 0.63, "sum over the atoms from the gas": 0.04}, "gap_eV": {"r²SCAN+rVV10": 6.63, "HSE06-D3(BJ)": 7.73}, "dipole_e_Å": 0.07}, {"state": "the path's start", "is": "a minimum", "energy_eV": -0.78, "lengths_Å": {"H117–O119": 1.61, "H120–Cl114": 2.1, "Si112–O116": 1.76, "O119–H120": 0.98, "O116–H117": 1.01, "Si112–Cl114": 2.38}}, {"state": "the saddle", "is": "a saddle", "energy_eV": -0.75, "lengths_Å": {"H117–O119": 1.47, "H120–Cl114": 1.93, "Si112–O116": 1.73, "O119–H120": 1.01, "O116–H117": 1.05, "Si112–Cl114": 2.69}, "angles_deg": {"H120–O119–H117": 90, "O116–H117–O119": 176, "O119–H120–Cl114": 150, "Si112–Cl114–H120": 94, "H117–O116–Si112": 124, "Cl114–Si112–O116": 85}, "imaginary_wavenumber_per_cm": 75, "stiff_vibrations_per_cm": [1567, 1703, 2316, 2364, 2965, 3031, 3841], "bonded_neighbours_Å": {"Si112": "H113 1.45, O105 1.60, O116 1.73, Cl115 2.11, Cl114 2.69", "Cl114": "Si112 2.69", "O116": "H118 1.00, H117 1.05, Si112 1.73", "H117": "O116 1.05", "O119": "H121 0.96, H120 1.01", "H120": "O119 1.01"}, "bader_charges_e": {"Si112": 3.11, "Cl114": -0.74, "O116": -1.43, "H117": 0.68, "O119": -1.21, "H120": 0.62}, "gap_eV": {"r²SCAN+rVV10": 5.58, "HSE06-D3(BJ)": 6.29}, "dipole_e_Å": 0.27}, {"state": "the path's end", "is": "a minimum", "energy_eV": -1.23, "lengths_Å": {"H117–O119": 0.99, "H120–Cl114": 1.34, "Si112–O116": 1.63, "O119–H120": 1.61, "O116–H117": 1.68, "Si112–Cl114": 4.75}, "stiff_vibrations_per_cm": [1629, 2162, 2312, 3248, 3526, 3848], "bonded_neighbours_Å": {"Si112": "H113 1.47, O105 1.62, O116 1.63, Cl115 2.04", "Cl114": "H120 1.34", "O116": "H118 0.98, Si112 1.63", "H117": "O119 0.99", "O119": "H121 0.96, H117 0.99", "H120": "Cl114 1.34"}, "bader_charges_e": {"Si112": 3.15, "Cl114": -0.47, "O116": -1.47, "H117": 0.65, "O119": -1.2, "H120": 0.43}, "gap_eV": {"r²SCAN+rVV10": 6.67, "HSE06-D3(BJ)": 7.53}, "dipole_e_Å": 0.22}, {"state": "the surface after the step", "is": "a minimum", "lengths_Å": {"Si112–O116": 1.63}, "stiff_vibrations_per_cm": [2314, 3449], "bonded_neighbours_Å": {"Si112": "H113 1.46, O105 1.62, O116 1.63, Cl115 2.05", "O116": "H118 0.98, Si112 1.63"}, "bader_charges_e": {"Si112": 3.15, "O116": -1.49}, "gap_eV": {"r²SCAN+rVV10": 6.55, "HSE06-D3(BJ)": 7.62}, "band_edges_from_the_vacuum_eV": {"r²SCAN+rVV10": {"highest_filled": -7.98, "lowest_empty": -1.43}, "HSE06-D3(BJ)": {"highest_filled": -8.88, "lowest_empty": -1.27}}, "dipole_e_Å": 0.03}, {"state": "the first leaving gas", "is": "a molecule of HCl", "lengths_Å": {"H120–Cl114": 1.28}, "stiff_vibrations_per_cm": [2972], "bonded_neighbours_Å": {"Cl114": "H120 1.28", "H120": "Cl114 1.28"}, "bader_charges_e": {"Cl114": -0.29, "H120": 0.29}, "homo_lumo_gap_eV": {"r²SCAN+rVV10": 7.77, "HSE06-D3(BJ)": 8.29}}, {"state": "the second leaving gas", "is": "a molecule of H₂O", "lengths_Å": {"H117–O119": 0.96}, "stiff_vibrations_per_cm": [1642, 3810, 3912], "bonded_neighbours_Å": {"H117": "O119 0.96", "O119": "H121 0.96, H117 0.96"}, "bader_charges_e": {"H117": 0.57, "O119": -1.13}, "homo_lumo_gap_eV": {"r²SCAN+rVV10": 7.22, "HSE06-D3(BJ)": 7.97}}]}, "structures": {"about": "Positions in Å of the reacting groups and the atoms that hold them, with the vacuum along +z. The slab is periodic in its plane, so two bonded atoms may be printed a cell apart. The minima and saddles are r²SCAN+rVV10's.", "the path's start": "O105 5.09 11.61 14.25; Si112 5.83 11.18 15.62; H113 5.77 11.97 16.85; Cl114 3.74 10.31 16.34; Cl115 7.86 11.80 15.15; O116 6.44 9.54 15.76; H117 5.84 8.76 15.99; H118 7.23 9.24 15.21; O119 4.83 7.59 16.43; H120 4.15 8.27 16.63; H121 4.96 7.05 17.21", "the saddle": "O105 5.11 11.60 14.24; Si112 5.90 11.22 15.58; H113 5.62 11.86 16.85; Cl114 3.45 10.29 16.24; Cl115 7.87 11.88 15.23; O116 6.38 9.57 15.74; H117 5.74 8.79 16.03; H118 7.14 9.22 15.18; O119 4.77 7.78 16.44; H120 4.05 8.49 16.52; H121 4.87 7.35 17.29", "the path's end": "O105 5.12 11.63 14.28; Si112 6.06 11.34 15.56; H113 5.35 11.77 16.77; Cl114 1.76 9.53 16.45; Cl115 7.85 12.31 15.40; O116 6.37 9.75 15.79; H117 5.13 8.73 16.30; H118 7.01 9.29 15.20; O119 4.35 8.13 16.42; H120 2.95 8.92 16.41; H121 4.49 7.64 17.23"}, "notes_on_the_results": {"doubts": ["The path's start lies 0.59 eV above the adsorbed complex. No path up to it was converged, so a higher saddle may lie there. Or a much easier way may start from that complex."]}, "run_times": ["search for the lowest product with the learned potential PET-MAD and D3(BJ), 2 runs (117 to 121 atoms): 495 to 503 s each on 16 vCPUs (AMD EPYC).", "first guesses at the step's saddles with the learned potential PET-MAD and D3(BJ), 2 runs (117 to 121 atoms): 470 to 496 s each on 16 vCPUs (AMD EPYC).", "relaxations with a learned potential, and not DFT, 3 runs (115 to 121 atoms): 38 to 49 s each on one shared H100.", "checks of the proposed structures with the learned potential PET-MAD and D3(BJ), 3 runs (117 to 121 atoms): 35 to 418 s each on 8 vCPUs (AMD EPYC, Intel Xeon).", "r²SCAN+rVV10 relaxation in our DFT code, with the learned potential PET-MAD choosing the steps, 16 runs (112 to 121 atoms): 25 to 311 s each on 16 vCPUs (AMD EPYC, Intel Xeon).", "r²SCAN+rVV10 single point in our DFT code, with a search for lower electronic states, 19 runs (112 to 121 atoms): 40 to 246 s each on 16 vCPUs (AMD EPYC, Intel Xeon, Intel Xeon 6975P-C).", "r²SCAN+rVV10 relaxation of a molecule in our DFT code, with the learned potential PET-MAD choosing the steps, 4 runs (2 to 5 atoms): 12 to 41 s each on 8 vCPUs (AMD EPYC, Intel Xeon).", "r²SCAN+rVV10 single point of a molecule in our DFT code, with a search for lower electronic states, 4 runs (2 to 5 atoms): 15 to 44 s each on 8 vCPUs (AMD EPYC, Intel Xeon).", "search for the step's paths with the learned potential PET-MAD and D3(BJ) (121 atoms): 8,322 s on 16 vCPUs (AMD EPYC).", "searches for saddles and their ends with a learned potential, and not DFT, 3 runs (121 atoms): 57 to 743 s each on one shared H100.", "turning groups about their bonds, with no energies: 3 s on 4 vCPUs (AMD EPYC).", "r²SCAN+rVV10 search for saddles and their ends in our DFT code, with the learned potential PET-MAD choosing the steps, 2 runs (121 atoms): 1,424 to 2,389 s each on 16 vCPUs (Intel Xeon).", "rev-vdW-DF2 single point in our DFT code, with a search for lower electronic states, 2 runs (115 to 116 atoms): 43 to 53 s each on 16 vCPUs (AMD EPYC, Intel Xeon).", "RPBE single point in our DFT code, with a search for lower electronic states, 2 runs (115 to 116 atoms): 31 to 65 s each on 16 vCPUs (AMD EPYC, Intel Xeon).", "HSE06-D3(BJ) single point in our DFT code, with a search for lower electronic states (116 atoms): 26 s on one H100.", "ωB97M-V single point in our DFT code, with a search for lower electronic states (116 atoms): 26 s on one H100.", "rev-vdW-DF2 single point of a molecule in our DFT code, with a search for lower electronic states, 3 runs (2 to 3 atoms): 11 to 47 s each on 8 vCPUs (AMD EPYC, Intel Xeon).", "RPBE single point of a molecule in our DFT code, with a search for lower electronic states, 3 runs (2 to 3 atoms): 6 to 24 s each on 8 vCPUs (AMD EPYC, Intel Xeon).", "HSE06-D3(BJ) single point of a molecule in our DFT code, with a search for lower electronic states, 3 runs (2 to 3 atoms): 12 to 66 s each on 8 vCPUs (AMD EPYC, Intel Xeon).", "ωB97M-V single point of a molecule in our DFT code, with a search for lower electronic states, 3 runs (2 to 3 atoms): 34 to 151 s each on 8 vCPUs (AMD EPYC, Intel Xeon).", "HSE06-D3(BJ) single point in our DFT code, with a search for lower electronic states (115 atoms): 12 s on one H200.", "ωB97M-V single point in our DFT code, with a search for lower electronic states (115 atoms): 27 s on one H200.", "rev-vdW-DF2 single points on 4 structures in our DFT code, with a search for lower electronic states (121 atoms): 162 s on 16 vCPUs (AMD EPYC).", "RPBE single points on 4 structures in our DFT code, with a search for lower electronic states (121 atoms): 156 s on 16 vCPUs (Intel Xeon).", "HSE06-D3(BJ) single points on 4 structures in our DFT code, with a search for lower electronic states (121 atoms): 94 s on one H100.", "ωB97M-V single points on 4 structures in our DFT code, with a search for lower electronic states (121 atoms): 102 s on one H100.", "r²SCAN+rVV10 force constants by finite differences in our DFT code, 5 runs (115 to 121 atoms): 362 to 1,479 s each on 16 vCPUs (AMD EPYC, Intel Xeon).", "r²SCAN+rVV10 force constants by finite differences in our DFT code, 3 runs (2 to 3 atoms): 35 to 154 s each on 8 vCPUs (AMD EPYC, Intel Xeon).", "single points of a molecule or a capped cluster in HSE06-D3(BJ), ωB97M-V, r²SCAN+rVV10, in a triple-zeta basis, in our DFT code, 8 runs (2 to 12 atoms): 4 to 18 s each on 8 vCPUs (AMD EPYC, Intel Xeon).", "CCSD(T) of a molecule or a capped cluster in a triple-zeta basis, with MP2 in a quadruple-zeta one, in our DFT code, 5 runs (2 to 7 atoms): 4 to 24 s each on 8 vCPUs (AMD EPYC, Intel Xeon).", "CCSD(T) of a molecule or a capped cluster in a triple-zeta basis, with MP2 in a quadruple-zeta one, in our DFT code, 3 runs (12 atoms): 22 to 376 s each on 16 vCPUs (AMD EPYC, Intel Xeon)."]}